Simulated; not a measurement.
{"formula": "Sc5ZrSn3", "space_group": "P6_3/mcm", "property": "relaxed structure and formation energy", "method": {"name": "r²SCAN", "program": "dft", "known_error": "On alloys and other crystals with few anions or none in our tests, it missed measured formation enthalpies by 0.05 eV per atom and volumes by 1.5% on average. Its competing phases and elements may have used any of our builds. Put on one zero, their energies agreed within 0.13 meV per atom in nine of ten, but about one magnetic run in fifty ended in another state."}, "notes": ["A learned potential took the relaxation's first steps, and DFT finished it. No distortion of lower symmetry was looked for, except any that an order of spins or orbitals brings, so the crystal may be unstable against one.", "The values with spin–orbit coupling rest on a further run, with no atom moved and the spins started along c. All the others leave it out.", "The hull is built from a list of measured and predicted phases of these elements, in the same method. Most of those were relaxed by a learned potential and then loosely by DFT, which in a few left the potential's cell as it was.", "In our tests the cohesive energies of 22 transition metals missed by 0.4 eV per atom on average, and a compound carries its elements' errors in proportion.", "The states at the Fermi level are averaged over about 0.1 eV.", "A label such as Sc1 counts that element's sites, in the structure's order.", "The formation energy is relative to hcp Sc (ferromagnetic in r²SCAN, unlike the real metal; the moments lower that metal by about 40 meV per Sc atom), ω-Zr (lower in r²SCAN than its usual form) and grey Sn.", "Our list of phases has no other structure of this formula, so none was compared.", "r²SCAN puts grey tin, the reference for Sn, about 0.1 eV per atom too far below white tin, the metal (against the real difference in Mehl et al., arXiv:2010.07168). So a metal's formation energy can be about 0.1 eV too high for each Sn atom, as our fit to measured intermetallics also finds, with a wide scatter. That changes its energy above the hull only where elemental Sn is a competing phase.", "r²SCAN can give a metal moments that are too large, or that the real one lacks, and can choose the wrong order."], "structure": {"cell": {"a": 8.721, "c": 6.127}, "sites": [["Sc", "4d", "1/3", "2/3", 0], ["Sc", "6g", 0.3323, 0, 0.25], ["Zr", "2b", 0, 0, 0], ["Sn", "6g", 0.6669, 0, 0.25]], "relaxed_in": "r²SCAN", "before_relaxation": {"source": "a calculated one from the Alexandria database", "space_group": "P6_3/mcm", "cell": {"a": 8.713, "c": 6.14}, "sites": [["Sc", "4d", "1/3", "2/3", 0], ["Sc", "6g", 0.3304, 0, 0.25], ["Zr", "2b", 0, 0, 0], ["Sn", "6g", 0.6653, 0, 0.25]]}}, "values": {"formation_energy_eV_per_atom": -0.621, "energy_above_hull_meV_per_atom": 48, "cohesive_energy_eV_per_atom": 4.58, "band_gap_eV": 0.0, "states_at_fermi_level_per_eV_per_atom": 0.63, "unenhanced_sommerfeld_coefficient_mJ_per_K2_per_mol_of_atoms": 1.48, "density_g_per_cm3": 5.53, "volume_Å3_per_atom": 22.42, "magnetic_order": "ferromagnetic", "kind_of_order_is_decided_in_this_method": true, "net_moment_μB_per_formula_unit": 3.96, "formation_energy_with_spin_orbit_eV_per_atom": -0.621, "band_gap_with_spin_orbit_eV": 0.0, "states_at_fermi_level_with_spin_orbit_per_eV_per_atom": 0.63, "dimensions_of_bonding": 3, "is_polar": false, "nearest_neighbours_Å": {"Sc–Sn": 2.9, "Sc–Sc": 3.06, "Zr–Zr": 3.06}, "neighbours": {"Sc1": "8 Sc (2 at 3.06 and 6 at 3.29 Å) and 6 Sn at 3.29 Å", "Sc2": "5 Sn (2 at 2.90, 1 at 2.92 and 2 at 3.06 Å), 2 Zr at 3.28 Å and 4 Sc at 3.29 Å", "Zr": "2 Zr at 3.06 Å, 6 Sc at 3.28 Å and 6 Sn at 3.28 Å", "Sn": "9 Sc at 2.90 to 3.29 Å and 2 Zr at 3.28 Å"}, "lowest_mixture_of_other_formulas": [{"formula": "Sc5Sn3", "space_group": "P6_3/mcm", "share_of_atoms": 0.889, "formation_energy_eV_per_atom": -0.753, "structure_is_from": "the Materials Project"}, {"formula": "Zr", "share_of_atoms": 0.111}], "energy_above_that_mixture_meV_per_atom": 48}, "run_times": {"relaxation_and_ground_state": ["The learned potential PET-MAD, first guess at the structure, which DFT may not use (18 atoms): 12 s on 4 vCPUs (AMD EPYC).", "r²SCAN single point, 2 runs (18 atoms): 18 s (175 k-points, light settings) and 25 s (36 k-points, spin-polarised) on 4 vCPUs (Intel Xeon).", "r²SCAN single point, 12 runs (spin-polarised): from 18 s to 3.0 min (both of those: 18 atoms, 175 k-points, light settings) on 16 vCPUs (Intel Xeon), summing to 12 min.", "r²SCAN relaxation (18 atoms, 150 k-points, spin-polarised, 5 steps): 45 s on 16 vCPUs (Intel Xeon).", "r²SCAN single point with band energies (18 atoms, 288 k-points, bands at 78 k-points, spin-polarised): 73 s on 16 vCPUs (Intel Xeon).", "r²SCAN single point with density of states (18 atoms, 80 k-points, 640-point k-mesh for the density of states, spin-polarised): 40 s on 16 vCPUs (Intel Xeon).", "r²SCAN+SOC single point with density of states (18 atoms, 80 k-points, 640-point k-mesh for the density of states): 2.1 min on 16 vCPUs (Intel Xeon).", "Together these used 4.6 vCPU-hours."]}}